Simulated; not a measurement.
{"formula": "Ga2Te3", "space_group": "Cc", "property": "refractive index and optical absorption", "method": {"name": "r²SCAN+rVV10 by independent particles, moved to HSE06's gap, without excitons, local fields, phonons or spin–orbit coupling", "program": "dft", "known_error": "In our tests on 54 crystals with direct gaps over 1.2 eV, it missed the refractive index measured below the gap by 3% on average, while Abbe numbers were about a quarter too high, and absorption near the edge was often only half the measured."}, "notes": ["If p, d or f levels of Te form a band edge, spin–orbit coupling mixes them, which can brighten a weak or forbidden transition, though not one that parity forbids, and can shrink the spread between polarisations.", "The onsets share the error of HSE06's gap. In our tests on 150 semiconductors to which it gave 1 to 4 eV, HSE06 missed the measured gap by 0.3 eV on average, and was up to about 1 eV too narrow in ionic ones.", "The remaining notes are on the crystal's structure and ground state.", "Without spin–orbit coupling, a narrow gap in r²SCAN+rVV10 of a compound of Sb, Te, Hg or Tl can be too wide as well as too narrow.", "With spin–orbit coupling a gap in r²SCAN+rVV10 is usually too narrow, so it needn't be nearer the real one than the gap without."], "caution": "Some of these results are doubtful; see the notes after them.", "structure": {"cell": {"a": 7.231, "b": 12.634, "c": 7.21, "beta": 108.83}, "sites": [["Ga", "4a", 0, 0.0866, 0], ["Ga", "4a", 0.0283, 0.2497, 0.5032], ["Te", "4a", 0.1275, 0.4176, 0.3581], ["Te", "4a", 0.1384, 0.2637, 0.8915], ["Te", "4a", 0.1697, 0.0772, 0.3873]], "relaxed_in": "r²SCAN+rVV10", "starting_structure": "a calculated one from the Materials Project"}, "values": {"refractive_index_at_long_wavelengths": 3.11, "electronic_permittivity": 9.66, "refractive_index_at_589_nm": 3.95, "refractive_index_at_589_nm_by_polarisation": {"nearly perpendicular to the bc plane": 3.79, "along b": 3.82, "at 7° from c": 4.24}, "birefringence_at_long_wavelengths": 0.078, "birefringence_at_589_nm": 0.453, "abbe_number": null, "onset_of_direct_absorption_at_1_per_μm_eV": 1.79, "onset_above_band_gap_eV": 0.44, "onset_of_direct_absorption_at_10_per_μm_eV": 2.13, "direct_absorption_at_589_nm_per_μm": 9.3, "efficiency_of_an_ideal_solar_cell_0.5_μm_thick_by_direct_absorption_percent": 20.5}, "ground_state": {"method": "r²SCAN+rVV10", "program": "dft", "energy_above_hull_meV_per_atom": 0, "magnetic_order": "none"}, "notes_on_the_results": {"notes": ["Every transition is moved up by 0.41 eV, which makes the least direct gap 1.51 eV, as in HSE06. The band gap in HSE06 is 1.35 eV, and without phonons nothing is absorbed between the two.", "The transition across r²SCAN+rVV10's least direct gap, at Γ, is weak: its Kane energy 2|p|²/m is 0.16 eV, as a mean over polarisations. The first transition at that point whose mean Kane energy is 1 eV or more lies 0.15 eV higher.", "Some polarisation reaches 1 per μm at 1.69 eV, and at 1.97 eV all of them do, a spread of 0.28 eV. The first polarisation lies along c and the last nearly perpendicular to the bc plane, 85° apart.", "Up to 9 eV, the mean ε₂, smoothed, has a peak of 14 at 4.6 eV.", "Light of 589 nm lies above the direct gap, so the index there is the real part of a complex one, which we haven't tested and which can change fast with the wavelength. The mean index rises by 0.0481 from 656 to 486 nm, for an Abbe number of 61.2, which doesn't count, since the crystal absorbs at or near those wavelengths.", "Sunlight (AM1.5G) offers 34.7 mA/cm² above the band gap of 1.35 eV, of which a film 500 nm thick on a mirror, with no reflection at its front, absorbs 21.4 by direct transitions. With only the radiative loss of a perfect absorber with that gap, a film's efficiency would be 20.5%.", "Spin–orbit coupling, which is left out, narrows the least direct gap by 0.21 eV, and may move the onsets by as much. The absorption at 589 nm could then be much stronger."]}, "run_times": {"this_property": ["HSE06 single point with band energies (10 atoms, 60 k-points, bands at 5 k-points): 67 s on 16 vCPUs (AMD EPYC).", "r²SCAN+rVV10 single point with independent-particle optics, 2 runs (10 atoms, 4×4×4 k-mesh): 34 s (1 k-point for the optics, 17 empty bands) and 15 min (55 empty bands) on 4 vCPUs (AMD EPYC).", "Together these used 81 vCPU-minutes."]}}